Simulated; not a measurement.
{"formula": "Mo3FePtN", "space_group": "P2_13", "property": "plasma frequency and Fermi velocity", "method": {"name": "r²SCAN", "program": "The DFT code and BoltzTraP2 26.3.1", "known_error": "In our tests on 28 metals, its plasma frequencies missed the measured ones by 13% in the median and were mostly too high, most of all in the magnets Fe and FeSn, at 1.7 and 2.6 times the measured."}, "notes": ["BoltzTraP2 interpolated the bands from 292 irreducible k-points. The sums over the Fermi surface are at 300 K, without spin–orbit coupling. The plasma frequency is Drude's, unscreened. All electrons are taken to have one mean free path λ, which isn't calculated. Correlations that make electrons heavier are left out.", "These are the figures of the magnetic order that is given, and can change much with that order.", "The remaining notes are on the crystal's structure and ground state.", "r²SCAN can give a metal moments that are too large, or that the real one lacks, and can choose the wrong order."], "structure": {"cell": {"a": 6.785}, "sites": [["Mo", "12b", 0.0385, 0.127, 0.8007], ["Fe", "4a", 0.18, 0.18, 0.18], ["Pt", "4a", 0.5656, 0.5656, 0.5656], ["N", "4a", 0.8738, 0.8738, 0.8738]], "relaxed_in": "r²SCAN", "starting_structure": "a calculated one from the Materials Project"}, "values": {"plasma_frequency_eV": 1.58, "rms_fermi_velocity_1e5_m_per_s": 1.45, "resistivity_times_mean_free_path_1e-16_ohm_m2": 31.7, "spin_polarisation_of_current_percent": 13}, "ground_state": {"method": "r²SCAN", "program": "dft", "energy_above_hull_meV_per_atom": 0, "magnetic_order": "ferromagnetic"}, "notes_on_the_results": {"notes": ["The mean plasma frequency is 1.19 eV for the majority spin and 1.04 eV for the minority spin, which add in squares. In these sums the two spins have 0.23 and 0.37 states per eV and atom, with root-mean-square velocities of 1.77 and 1.21 × 10⁵ m/s. With one relaxation time, the current's spin polarisation is 13%, in favour of the majority spin."]}, "run_times": {"this_property": ["r²SCAN single point with band energies, 11 runs (24 atoms, 432 k-points, spin-polarised): from 28 s (bands at 48 k-points) to 3.8 min (bands at 160 k-points) on 16 vCPUs, summing to 26 min.", "BoltzTraP2, band interpolation and Boltzmann transport, 4 runs (24 atoms): from 3 s (23 bands, 22 irreducible k-points) to 5 s (25 bands, 292 irreducible k-points) on 4 vCPUs (AMD EPYC), summing to 15 s.", "Together these used 7.0 vCPU-hours."]}}